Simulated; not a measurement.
{"series": "Ions by the loss of all but C6H6N (SMILES Nc1cc[c]cc1) from the anilines 4-XC6H4NH2, in the gas", "what_changes": "the group X", "about": "These values are gathered from the members' own records, and the series may have further members that aren't given here. A pair of members is compared in the methods that have both. The methods disagree on it if two put it in opposite orders, each by more than any stated margin, and it's otherwise too close to tell if one is within that margin. Signs are counted likewise. A percentage is null where the mean size is within the margin. Agreement between methods doesn't show that they're right.", "quantities": [{"quantity": "the threshold at 0 K of dissociative attachment, with the electron on what is lost, in eV", "methods_and_checks": ["A threshold is the least energy that an electron has to bring for the parts at rest, with no barrier or resonance calculated, and a negative one means that the step gives out energy. Single points in PySCF, in a triple-zeta basis with diffuse functions (quadruple zeta for CCSD(T)), on ωB97X-D3(BJ) structures, with a shared spin–orbit shift and, unless the value is vertical, zero-point energy. A member may never have been made. Each ion has the lowest form that any start reached. Other isomers weren't searched for, and may lie lower. Thresholds of attachment aren't checked against measurements."], "members": [{"member": "e⁻ + 4-MeC6H4NH2 → C6H6N (SMILES Nc1cc[c]cc1) + CH3⁻", "ωB97M-V": 4.43, "PBE0-D3(BJ)": 4.43, "r²SCAN-D4": 4.19, "B2GP-PLYP-D3(BJ)": 4.46, "CCSD(T)": 4.36}, {"member": "e⁻ + 4-CF3C6H4NH2 → C6H6N (SMILES Nc1cc[c]cc1) + CF3⁻", "ωB97M-V": 3.11, "PBE0-D3(BJ)": 3.19, "r²SCAN-D4": 3.0, "B2GP-PLYP-D3(BJ)": 3.17}, {"member": "e⁻ + 4-NCC6H4NH2 → C6H6N (SMILES Nc1cc[c]cc1) + CN⁻", "ωB97M-V": 2.01, "PBE0-D3(BJ)": 2.19, "r²SCAN-D4": 2.0, "B2GP-PLYP-D3(BJ)": 2.15, "CCSD(T)": 2.0}, {"member": "e⁻ + 1,4-C6H4(NH2)2 → C6H6N (SMILES Nc1cc[c]cc1) + NH2⁻", "ωB97M-V": 3.79, "PBE0-D3(BJ)": 3.82, "r²SCAN-D4": 3.59, "B2GP-PLYP-D3(BJ)": 3.75, "CCSD(T)": 3.64}, {"member": "e⁻ + 4-MeOC6H4NH2 → C6H6N (SMILES Nc1cc[c]cc1) + OCH3⁻", "ωB97M-V": 2.84, "PBE0-D3(BJ)": 2.77, "r²SCAN-D4": 2.58, "B2GP-PLYP-D3(BJ)": 2.8, "CCSD(T)": 2.77}, {"member": "e⁻ + 4-FC6H4NH2 → C6H6N (SMILES Nc1cc[c]cc1) + F⁻", "ωB97M-V": 2.17, "PBE0-D3(BJ)": 2.14, "r²SCAN-D4": 2.01, "B2GP-PLYP-D3(BJ)": 2.05, "CCSD(T)": 2.05}, {"member": "e⁻ + 4-ClC6H4NH2 → C6H6N (SMILES Nc1cc[c]cc1) + Cl⁻", "ωB97M-V": 0.67, "PBE0-D3(BJ)": 0.67, "r²SCAN-D4": 0.49, "B2GP-PLYP-D3(BJ)": 0.67, "CCSD(T)": 0.63}], "agreement": {"margin": 0.05, "all methods": {"on_each_member's_sign": {"agree": 7, "disagree": 0}, "on_each_pair's_order": {"agree": 20, "disagree": 1}}, "PBE0-D3(BJ) against ωB97M-V": {"on_each_member's_sign": {"agree": 7, "disagree": 0}, "on_each_pair's_order": {"agree": 20, "disagree": 0, "too_close_to_tell": 1}, "mean_difference": 0.0271, "mean_absolute_difference_as_percent_of_the_mean_size": 2.1, "mean_absolute_difference_in_changes_between_members_as_percent_of_their_mean_size": 6.3}, "r²SCAN-D4 against ωB97M-V": {"on_each_member's_sign": {"agree": 7, "disagree": 0}, "on_each_pair's_order": {"agree": 20, "disagree": 0, "too_close_to_tell": 1}, "mean_difference": -0.166, "mean_absolute_difference_as_percent_of_the_mean_size": 6.1, "mean_absolute_difference_in_changes_between_members_as_percent_of_their_mean_size": 6.7}, "B2GP-PLYP-D3(BJ) against ωB97M-V": {"on_each_member's_sign": {"agree": 7, "disagree": 0}, "on_each_pair's_order": {"agree": 20, "disagree": 1}, "mean_difference": 0.00429, "mean_absolute_difference_as_percent_of_the_mean_size": 2.3, "mean_absolute_difference_in_changes_between_members_as_percent_of_their_mean_size": 6.7}, "CCSD(T) against ωB97M-V": {"on_each_member's_sign": {"agree": 6, "disagree": 0}, "on_each_pair's_order": {"agree": 14, "disagree": 0, "too_close_to_tell": 1}, "mean_difference": -0.0767, "mean_absolute_difference_as_percent_of_the_mean_size": 2.9, "mean_absolute_difference_in_changes_between_members_as_percent_of_their_mean_size": 3.8}}}, {"quantity": "the threshold at 0 K of dissociative ionisation, in eV", "methods_and_checks": ["A threshold is the least energy that an electron has to bring for the parts at rest, with no barrier or resonance calculated, and a negative one means that the step gives out energy. Single points in PySCF, in a triple-zeta basis with diffuse functions (quadruple zeta for CCSD(T)), on ωB97X-D3(BJ) structures, with a shared spin–orbit shift and, unless the value is vertical, zero-point energy. A member may never have been made. Each ion has the lowest form that any start reached. Other isomers weren't searched for, and may lie lower. The check that follows covers only the members that are marked as within it. On 16 measured thresholds of dissociative ionisation (of halomethanes, three hydrides and three carbonyls), ωB97M-V is off by a mean of 0.25 eV (2.1%), which passes the limit of 3% that was set beforehand, as do its trends."], "members": [{"member": "e⁻ + 4-MeC6H4NH2 → C6H6N⁺ (from the SMILES Nc1cc[c]cc1) + CH3 + 2 e⁻", "note": "It's within the check.", "ωB97M-V": 12.02, "PBE0-D3(BJ)": 11.86, "r²SCAN-D4": 11.53, "B2GP-PLYP-D3(BJ)": 12.06, "CCSD(T)": 12.11}, {"member": "e⁻ + 4-CF3C6H4NH2 → C6H6N⁺ (from the SMILES Nc1cc[c]cc1) + CF3 + 2 e⁻", "note": "It's within the check.", "ωB97M-V": 12.49, "PBE0-D3(BJ)": 12.19, "r²SCAN-D4": 11.97, "B2GP-PLYP-D3(BJ)": 12.47}, {"member": "e⁻ + 4-NCC6H4NH2 → C6H6N⁺ (from the SMILES Nc1cc[c]cc1) + CN + 2 e⁻", "note": "It's within the check.", "ωB97M-V": 13.74, "PBE0-D3(BJ)": 13.58, "r²SCAN-D4": 13.25, "B2GP-PLYP-D3(BJ)": 13.79, "CCSD(T)": 13.56}, {"member": "e⁻ + 1,4-C6H4(NH2)2 → C6H6N⁺ (from the SMILES Nc1cc[c]cc1) + NH2 + 2 e⁻", "note": "It's within the check.", "ωB97M-V": 12.0, "PBE0-D3(BJ)": 11.87, "r²SCAN-D4": 11.59, "B2GP-PLYP-D3(BJ)": 12.04, "CCSD(T)": 12.07}, {"member": "e⁻ + 4-MeOC6H4NH2 → C6H6N⁺ (from the SMILES Nc1cc[c]cc1) + OCH3 + 2 e⁻", "note": "It's within the check.", "ωB97M-V": 11.84, "PBE0-D3(BJ)": 11.65, "r²SCAN-D4": 11.44, "B2GP-PLYP-D3(BJ)": 11.95, "CCSD(T)": 12.01}, {"member": "e⁻ + 4-FC6H4NH2 → C6H6N⁺ (from the SMILES Nc1cc[c]cc1) + F + 2 e⁻", "note": "It's within the check.", "ωB97M-V": 13.05, "PBE0-D3(BJ)": 12.86, "r²SCAN-D4": 12.77, "B2GP-PLYP-D3(BJ)": 13.05, "CCSD(T)": 13.09}, {"member": "e⁻ + 4-ClC6H4NH2 → C6H6N⁺ (from the SMILES Nc1cc[c]cc1) + Cl + 2 e⁻", "note": "It's within the check.", "ωB97M-V": 11.79, "PBE0-D3(BJ)": 11.69, "r²SCAN-D4": 11.53, "B2GP-PLYP-D3(BJ)": 11.83, "CCSD(T)": 11.85}], "agreement": {"margin": 0.05, "all methods": {"on_each_member's_sign": {"agree": 7, "disagree": 0}, "on_each_pair's_order": {"agree": 18, "disagree": 1, "too_close_to_tell": 2}}, "PBE0-D3(BJ) against ωB97M-V": {"on_each_member's_sign": {"agree": 7, "disagree": 0}, "on_each_pair's_order": {"agree": 19, "disagree": 0, "too_close_to_tell": 2}, "mean_difference": -0.176, "mean_absolute_difference_as_percent_of_the_mean_size": 1.4, "mean_absolute_difference_in_changes_between_members_as_percent_of_their_mean_size": 8.6}, "r²SCAN-D4 against ωB97M-V": {"on_each_member's_sign": {"agree": 7, "disagree": 0}, "on_each_pair's_order": {"agree": 18, "disagree": 0, "too_close_to_tell": 3}, "mean_difference": -0.407, "mean_absolute_difference_as_percent_of_the_mean_size": 3.3, "mean_absolute_difference_in_changes_between_members_as_percent_of_their_mean_size": 14.7}, "B2GP-PLYP-D3(BJ) against ωB97M-V": {"on_each_member's_sign": {"agree": 7, "disagree": 0}, "on_each_pair's_order": {"agree": 19, "disagree": 0, "too_close_to_tell": 2}, "mean_difference": 0.0371, "mean_absolute_difference_as_percent_of_the_mean_size": 0.3, "mean_absolute_difference_in_changes_between_members_as_percent_of_their_mean_size": 5.6}, "CCSD(T) against ωB97M-V": {"on_each_member's_sign": {"agree": 6, "disagree": 0}, "on_each_pair's_order": {"agree": 13, "disagree": 0, "too_close_to_tell": 2}, "mean_difference": 0.0417, "mean_absolute_difference_as_percent_of_the_mean_size": 0.8, "mean_absolute_difference_in_changes_between_members_as_percent_of_their_mean_size": 14.3}}}, {"quantity": "the threshold at 0 K of dissociative attachment, with the electron on what remains, in eV", "methods_and_checks": ["A threshold is the least energy that an electron has to bring for the parts at rest, with no barrier or resonance calculated, and a negative one means that the step gives out energy. Single points in PySCF, in a triple-zeta basis with diffuse functions (quadruple zeta for CCSD(T)), on ωB97X-D3(BJ) structures, with a shared spin–orbit shift and, unless the value is vertical, zero-point energy. A member may never have been made. Each ion has the lowest form that any start reached. Other isomers weren't searched for, and may lie lower. Thresholds of attachment aren't checked against measurements."], "members": [{"member": "e⁻ + 4-MeC6H4NH2 → C6H6N⁻ (from the SMILES Nc1cc[c]cc1) + CH3", "ωB97M-V": 3.45, "PBE0-D3(BJ)": 3.55, "r²SCAN-D4": 3.3, "B2GP-PLYP-D3(BJ)": 3.43, "CCSD(T)": 3.36}, {"member": "e⁻ + 4-CF3C6H4NH2 → C6H6N⁻ (from the SMILES Nc1cc[c]cc1) + CF3", "ωB97M-V": 3.92, "PBE0-D3(BJ)": 3.88, "r²SCAN-D4": 3.74, "B2GP-PLYP-D3(BJ)": 3.84}, {"member": "e⁻ + 4-NCC6H4NH2 → C6H6N⁻ (from the SMILES Nc1cc[c]cc1) + CN", "note": "ωB97M-V is 0.36 eV from CCSD(T) for this value, so the main value is unsure.", "ωB97M-V": 5.17, "PBE0-D3(BJ)": 5.27, "r²SCAN-D4": 5.02, "B2GP-PLYP-D3(BJ)": 5.16, "CCSD(T)": 4.81}, {"member": "e⁻ + 1,4-C6H4(NH2)2 → C6H6N⁻ (from the SMILES Nc1cc[c]cc1) + NH2", "ωB97M-V": 3.43, "PBE0-D3(BJ)": 3.55, "r²SCAN-D4": 3.36, "B2GP-PLYP-D3(BJ)": 3.41, "CCSD(T)": 3.31}, {"member": "e⁻ + 4-MeOC6H4NH2 → C6H6N⁻ (from the SMILES Nc1cc[c]cc1) + OCH3", "ωB97M-V": 3.27, "PBE0-D3(BJ)": 3.34, "r²SCAN-D4": 3.21, "B2GP-PLYP-D3(BJ)": 3.32, "CCSD(T)": 3.26}, {"member": "e⁻ + 4-FC6H4NH2 → C6H6N⁻ (from the SMILES Nc1cc[c]cc1) + F", "ωB97M-V": 4.48, "PBE0-D3(BJ)": 4.55, "r²SCAN-D4": 4.54, "B2GP-PLYP-D3(BJ)": 4.42, "CCSD(T)": 4.34}, {"member": "e⁻ + 4-ClC6H4NH2 → C6H6N⁻ (from the SMILES Nc1cc[c]cc1) + Cl", "ωB97M-V": 3.22, "PBE0-D3(BJ)": 3.37, "r²SCAN-D4": 3.3, "B2GP-PLYP-D3(BJ)": 3.2, "CCSD(T)": 3.1}], "agreement": {"margin": 0.05, "all methods": {"on_each_member's_sign": {"agree": 7, "disagree": 0}, "on_each_pair's_order": {"agree": 17, "disagree": 1, "too_close_to_tell": 3}}, "PBE0-D3(BJ) against ωB97M-V": {"on_each_member's_sign": {"agree": 7, "disagree": 0}, "on_each_pair's_order": {"agree": 19, "disagree": 0, "too_close_to_tell": 2}, "mean_difference": 0.0814, "mean_absolute_difference_as_percent_of_the_mean_size": 2.4, "mean_absolute_difference_in_changes_between_members_as_percent_of_their_mean_size": 8.0}, "r²SCAN-D4 against ωB97M-V": {"on_each_member's_sign": {"agree": 7, "disagree": 0}, "on_each_pair's_order": {"agree": 18, "disagree": 0, "too_close_to_tell": 3}, "mean_difference": -0.0671, "mean_absolute_difference_as_percent_of_the_mean_size": 2.8, "mean_absolute_difference_in_changes_between_members_as_percent_of_their_mean_size": 14.7}, "B2GP-PLYP-D3(BJ) against ωB97M-V": {"on_each_member's_sign": {"agree": 7, "disagree": 0}, "on_each_pair's_order": {"agree": 19, "disagree": 0, "too_close_to_tell": 2}, "mean_difference": -0.0229, "mean_absolute_difference_as_percent_of_the_mean_size": 1.0, "mean_absolute_difference_in_changes_between_members_as_percent_of_their_mean_size": 5.6}, "CCSD(T) against ωB97M-V": {"on_each_member's_sign": {"agree": 6, "disagree": 0}, "on_each_pair's_order": {"agree": 12, "disagree": 0, "too_close_to_tell": 3}, "mean_difference": -0.14, "mean_absolute_difference_as_percent_of_the_mean_size": 3.6, "mean_absolute_difference_in_changes_between_members_as_percent_of_their_mean_size": 14.2}}}]}